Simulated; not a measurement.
{"formula": "Zr2Ni", "space_group": "I4/mcm", "property": "sound speeds, the Debye temperature, and rough estimates of the thermal conductivity", "method": {"name": "Christoffel's equation for sound, starting from the crystal as relaxed in MS2", "program": "VASP 6.6.1", "run_in": "MS2", "by_quantity": ["Debye temperature, longitudinal speed of sound, transverse speed of sound: MS2, from the elastic constants"], "in_general": "The elastic constants, from strained cells in the ground state's own method, give the speeds and the Debye temperature. Cahill's model gives the conductivity of a glass, and Slack's formula a rough one for the crystal, with no scattering calculated and the anharmonicity guessed from Poisson's ratio. In our test on 51 measured crystals, with r²SCAN's elastic constants, Slack's was typically off by a factor of 2.6, either way. The ground state's own program gives the stresses. Our own scripts fit the elastic constants to them, and apply the published formulas."}, "values": {"longitudinal_sound_speed_of_a_polycrystal_in_km/s": 4.62, "shear_sound_speed_of_a_polycrystal_in_km/s": 1.78, "Debye_mean_of_the_sound_speeds_in_km/s": 1.96, "highest_sound_speed_in_any_direction_in_km/s": 4.85, "lowest_sound_speed_in_any_direction_in_km/s": 1.07, "acoustic_impedance_of_a_polycrystal_in_MRayl": 34.2, "Debye_temperature_from_the_elastic_constants_in_K": 223, "least_lattice_thermal_conductivity_at_300_K_by_Cahill's_model_in_W/(m_K)": 0.61, "lattice_thermal_conductivity_at_300_K_by_Slack's_formula_in_W/(m_K)": null}, "structure": {"cell": {"a": 6.452, "c": 5.204}, "sites": [["Zr", "8h", 0.1639, 0.6639, 0], ["Ni", "4a", 0, 0, 0.25]], "relaxed_in": "MS2", "starting_structure": "a measured one from the Crystallography Open Database"}, "notes_on_the_results": {"notes": ["Sound, from the elastic constants by VASP's MS2: in a polycrystal 4.62 km/s lengthwise and 1.78 in shear, from a bulk modulus of 126 GPa, a shear modulus of 23.5 GPa and a density of 7.39 g/cm³. Its acoustic impedance is 34.2 MRayl.", "The three waves' speeds in km/s are 4.85, 2.03 and 1.07 along a; 4.83, 2.03 and 2.03 along c. Over all directions they range from 1.07 to 4.85.", "Debye temperature: 223 K, from a mean speed of 1.96 km/s, which is over the single crystal's directions and weights the slowest waves most.", "Cahill's model gives 0.61 W/(m K) at 300 K for the conductivity that its lattice would have as a glass, which is roughly the least that it could have.", "In MS2 it is a metal, whose electrons carry and scatter heat, so Slack's estimate is left out."]}, "run_times": {"this_calculation": ["The learned potential PET-OMat, finite-difference Hessian to precondition DFT's relaxation, 4 runs (6 atoms): 9 to 10 s each on 4 vCPUs (AMD EPYC), summing to 39 s.", "VASP, MS2 relaxation in a fixed cell for the elastic constants, 4 runs (6 atoms, 13×13×13 k-mesh): from 17 min (3 steps) to 62 min (7 steps) on 32 vCPUs, summing to 2.0 h.", "Together these used 65 vCPU-hours."]}}